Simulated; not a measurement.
{"formula": "C8H17ClF2N3O2P", "space_group": "P-1", "property": "band gap", "method": {"name": "HSE06, without phonons or spin–orbit coupling, but for the values that name the coupling", "program": "dft", "known_error": "In our tests on crystals of molecules or rare-gas atoms, HSE06's gap was 2 to 4.6 eV narrower than our G₀W₀'s and 3.8 narrower than one measured band gap, though 0.3 above one edge of absorption."}, "notes": ["Coordinates of k are in the reciprocal axes of the conventional cell."], "structure": {"cell": {"a": 7.84, "b": 9.629, "c": 9.708, "alpha": 99.69, "beta": 106.1, "gamma": 109.92}, "sites": [["C", "2i", 0.022, 0.3474, 0.242], ["C", "2i", 0.1604, 0.5082, 0.252], ["C", "2i", 0.1847, 0.6955, 0.8608], ["C", "2i", 0.1679, 0.3016, 0.9082], ["C", "2i", 0.2566, 0.1242, 0.3921], ["C", "2i", 0.2766, 0.3158, 0.8002], ["C", "2i", 0.3757, 0.0602, 0.3173], ["C", "2i", 0.3769, 0.2051, 0.7998], ["H", "2i", 0.0911, 0.6506, 0.584], ["H", "2i", 0.0725, 0.2628, 0.1978], ["H", "2i", 0.0353, 0.179, 0.6047], ["H", "2i", 0.0607, 0.1831, 0.8794], ["H", "2i", 0.1242, 0.5965, 0.3081], ["H", "2i", 0.1499, 0.5187, 0.14], ["H", "2i", 0.0921, 0.3777, 0.9047], ["H", "2i", 0.1876, 0.6921, 0.9732], ["H", "2i", 0.2425, 0.6156, 0.8192], ["H", "2i", 0.2798, 0.8118, 0.8683], ["H", "2i", 0.3113, 0.531, 0.3134], ["H", "2i", 0.2697, 0.3318, 0.0224], ["H", "2i", 0.2687, 0.0855, 0.7559], ["H", "2i", 0.3859, 0.4344, 0.8334], ["H", "2i", 0.4567, 0.3468, 0.4331], ["H", "2i", 0.466, 0.2233, 0.7304], ["H", "2i", 0.4716, 0.2227, 0.9133], ["P", "2i", 0.2165, 0.3701, 0.5305], ["O", "2i", 0.1058, 0.0331, 0.3943], ["O", "2i", 0.3624, 0.5322, 0.6054], ["N", "2i", 0.0184, 0.332, 0.3904], ["N", "2i", 0.1407, 0.2887, 0.6484], ["N", "2i", 0.331, 0.2785, 0.4472], ["Cl", "2i", 0.3102, 0.0661, 0.1275], ["F", "2i", 0.3332, 0.9136, 0.318], ["F", "2i", 0.4316, 0.8598, 0.6124]], "relaxed_in": "r²SCAN+rVV10", "starting_structure": "a measured one from the Crystallography Open Database"}, "values": {"band_gap_eV": 5.34, "gap_type": "direct", "valence_top_at": "Γ", "conduction_bottom_at": "Γ", "least_direct_gap_eV": 5.34, "band_gap_with_spin_orbit_eV": 5.34}, "ground_state": {"method": "r²SCAN+rVV10", "program": "dft", "energy_above_hull_meV_per_atom": 223, "band_gap_eV": 4.16, "magnetic_order": "none"}, "notes_on_the_results": {"notes": ["The valence bands are as high at the zone-boundary point k = (0, 0.5, 0), to within 0.01 eV.", "Spin–orbit coupling doesn't change the gap in r²SCAN on this structure, and so is taken not to change HSE06's.", "The remaining notes are on the crystal's structure and ground state.", "Its volume ends 5% smaller than in the measured structure from which it began. The calculation leaves out thermal and zero-point expansion."]}, "run_times": {"this_property": ["HSE06 single point with band energies (68 atoms, 12 k-points, bands at 7 k-points): 43 s on 32 vCPUs (Intel Xeon).", "r²SCAN single point, 2 runs (68 atoms): 6 s (18 k-points) and 20 s (72 k-points) on 16 vCPUs (AMD EPYC).", "r²SCAN single point with band energies, 2 runs (68 atoms, 18 k-points): 11 s (bands at 23 k-points) and 30 s (bands at 81 k-points) on 16 vCPUs (AMD EPYC).", "r²SCAN+SOC single point with band energies (68 atoms, 18 k-points, with a search for the band edges over many further k-points): 27 s on 16 vCPUs (AMD EPYC).", "Together these used 48 vCPU-minutes.", "Of these, the runs added for a study of the band edges with spin–orbit coupling (methods run: r²SCAN, r²SCAN+SOC) used 25 vCPU-minutes.", "A calculation may also rest on runs that weren't added for it."]}}